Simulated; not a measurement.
{"formula": "La7PtCl12", "space_group": "R-3", "property": "plasma frequency and Fermi velocity", "method": {"name": "r²SCAN+rVV10", "program": "The DFT code and BoltzTraP2 26.3.1", "known_error": "In our tests on 28 metals, its plasma frequencies missed the measured ones by 13% in the median and were mostly too high, most of all in the magnets Fe and FeSn, at 1.7 and 2.6 times the measured."}, "notes": ["BoltzTraP2 interpolated the bands from 154 irreducible k-points. The sums over the Fermi surface are at 300 K, without spin–orbit coupling. The plasma frequency is Drude's, unscreened. All electrons are taken to have one mean free path λ, which isn't calculated. Correlations that make electrons heavier are left out."], "caution": "Some of these results are doubtful; see the notes after them.", "structure": {"cell": {"a": 15.046, "c": 9.762}, "sites": [["La", "3a", 0, 0, 0], ["La", "18f", 0.0345, 0.1686, 0.3288], ["Pt", "3b", 0, 0, 0.5], ["Cl", "18f", 0.0301, 0.578, 0.1605], ["Cl", "18f", 0.0395, 0.1819, 0.8505]], "relaxed_in": "r²SCAN+rVV10", "starting_structure": "a calculated one from the Alexandria database"}, "values": {"plasma_frequency_eV": 1.07, "rms_fermi_velocity_1e5_m_per_s": 2.73, "resistivity_times_mean_free_path_1e-16_ohm_m2": 122, "lowest_plasma_frequency_eV": 0.24, "highest_plasma_frequency_eV": 1.82, "resistivity_times_mean_free_path_along_best_axis_1e-16_ohm_m2": 42.7, "resistivity_times_mean_free_path_along_worst_axis_1e-16_ohm_m2": null}, "ground_state": {"method": "r²SCAN+rVV10", "program": "dft", "energy_above_hull_meV_per_atom": 92, "magnetic_order": "none"}, "notes_on_the_results": {"notes": ["The plasma frequency is 0.24 eV in the ab plane and 1.82 along c, with a root mean square of 1.07. On their own k-mesh, these sums have 0.19 states per eV and atom at the Fermi level.", "The resistivity times λ is 1700 × 10⁻¹⁶ Ω m² in the ab plane and 42.7 along c, with a harmonic mean of 122. A product of over 999 isn't given as a value, since it is only rough, and the k-mesh's noise can make it far too low.", "Its free electrons move almost only along one direction. Such a metal often opens a gap by a Peierls distortion, which needs a larger cell or less symmetry than the relaxation allows."]}, "run_times": {"this_property": ["r²SCAN+rVV10 single point with band energies, 5 runs (20 atoms, 80 k-points): from 16 s (bands at 23 k-points) to 3.8 min (bands at 320 k-points) on 16 vCPUs, summing to 7.8 min.", "BoltzTraP2, band interpolation and Boltzmann transport, 3 runs (20 atoms, 7 bands): from 3 s (23 irreducible k-points) to 4 s (60 irreducible k-points) on 4 vCPUs (Intel Xeon), summing to 10 s.", "Together these used 2.1 vCPU-hours."]}}